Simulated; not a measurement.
{"formula": "LaAl2", "space_group": "Imma", "property": "plasma frequency and Fermi velocity", "method": {"name": "r²SCAN", "program": "The DFT code and BoltzTraP2 26.3.1", "known_error": "In our tests on 28 metals, its plasma frequencies missed the measured ones by 13% in the median and were mostly too high, most of all in the magnets Fe and FeSn, at 1.7 and 2.6 times the measured."}, "notes": ["BoltzTraP2 interpolated the bands from 1619 irreducible k-points. The sums over the Fermi surface are at 300 K, without spin–orbit coupling. The plasma frequency is Drude's, unscreened. All electrons are taken to have one mean free path λ, which isn't calculated. Correlations that make electrons heavier are left out.", "These are the figures of the magnetic order that is given, and can change much with that order."], "caution": "The crystal's structure or ground state is in some doubt; see the notes after the results.", "structure": {"cell": {"a": 4.562, "b": 7.586, "c": 8.348}, "sites": [["La", "4e", 0, 0.25, 0.0541], ["Al", "8h", 0, 0.0603, 0.664]], "relaxed_in": "r²SCAN", "starting_structure": "a calculated one from the Alexandria database"}, "values": {"plasma_frequency_eV": 2.79, "rms_fermi_velocity_1e5_m_per_s": 3.17, "resistivity_times_mean_free_path_1e-16_ohm_m2": 22.8, "lowest_plasma_frequency_eV": 2.59, "highest_plasma_frequency_eV": 3.0, "resistivity_times_mean_free_path_along_best_axis_1e-16_ohm_m2": 22.0, "resistivity_times_mean_free_path_along_worst_axis_1e-16_ohm_m2": 23.5, "spin_polarisation_of_current_percent": 13}, "ground_state": {"method": "r²SCAN", "program": "dft", "energy_above_hull_meV_per_atom": 56, "magnetic_order": "ferromagnetic"}, "notes_on_the_results": {"notes": ["The plasma frequency is 3.00 eV along c, 2.76 along b and 2.59 along a, with a root mean square of 2.79.", "The resistivity times λ is 22.0 × 10⁻¹⁶ Ω m² along c, 23.1 along b and 23.5 along a, with a harmonic mean of 22.8.", "The mean plasma frequency is 2.09 eV for the majority spin and 1.84 eV for the minority spin, which add in squares. In these sums the two spins have 0.23 and 0.49 states per eV and atom, with root-mean-square velocities of 4.22 and 2.53 × 10⁵ m/s. With one relaxation time, the current's spin polarisation is 13%, in favour of the majority spin.", "The remaining notes are on the crystal's structure and ground state.", "The crystal lies 56 meV per atom above another structure of this formula, one from the Materials Project in space group Fd-3m.", "DFT often gives a metal weak moments that the real one lacks, so this one's may not be real."]}, "run_times": {"this_property": ["r²SCAN single point with band energies, 8 runs (6 atoms, 648 k-points, spin-polarised): from 13 s (bands at 320 k-points) to 35 s (bands at 662 k-points) on 16 vCPUs (Intel Xeon), summing to 2.4 min.", "BoltzTraP2, band interpolation and Boltzmann transport, 4 runs (6 atoms, 11 bands): from 5 s (98 irreducible k-points) to 18 s (1,619 irreducible k-points) on 4 vCPUs (AMD EPYC), summing to 39 s.", "Together these used 42 vCPU-minutes."]}}